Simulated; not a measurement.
{"formula": "Ba2LaGeSe5", "space_group": "Cmc2_1", "property": "surface energy and work function", "of": {"face": "(1 0 0)", "termination": "Ba2LaGeSe5, with Ba2LaGeSe5 at 2.27 Å beneath it as cut"}, "method": {"name": "r²SCAN+rVV10 on a slab", "program": "dft", "known_error": "In our r²SCAN tests, work functions were 0.2 eV too low on average and up to 0.7 (37 faces of 16 crystals), and five elements' mean surface energies within 21% of measurement; compounds' are untested."}, "notes": ["The surface stress is rough: in our test on one face of a metal, it went from 0.8 to 1.9 N/m with the mesh and the thickness.", "The cut breaks 9.9 Ba–Se (3.26 to 3.48 Å), 3.3 La–Se (2.98 to 3.10 Å) and 1.6 Ge–Se (2.51 Å) bonds per nm², for the two new faces together.", "The slab is bare and stoichiometric. A learned potential (PET-OMat) chose its cut and starting positions, from which r²SCAN+rVV10 relaxed it, with its middle held. A reconstruction may have been missed, and no other thickness was tried."], "structure": {"cell": {"a": 4.541, "b": 18.652, "c": 13.04}, "sites": [["Ba", "4a", 0, 0.1172, 0], ["Ba", "4a", 0, 0.1231, 0.3526], ["La", "4a", 0, 0.2007, 0.659], ["Ge", "4a", 0, 0.4489, 0.2575], ["Se", "4a", 0, 0.0336, 0.68], ["Se", "4a", 0, 0.2993, 0.0114], ["Se", "4a", 0, 0.3208, 0.3182], ["Se", "4a", 0, 0.3542, 0.676], ["Se", "4a", 0, 0.4965, 0.9229]], "relaxed_in": "r²SCAN+rVV10", "starting_structure": "a calculated one from the Alexandria database", "slab": {"atoms": 90, "thickness_A": 11.4, "surface_cell": {"a": 13.04, "b": 18.65, "gamma": 90.0}}}, "values": {"surface_energy_J_per_m2": 0.86, "work_function_eV": 4.32, "tensile_surface_stress_averaged_over_directions_N_per_m": 0.3, "outer_atoms_move_out_from_slab_middle_A": {"Ba": -0.26, "La": -0.16, "Ge": -0.11, "Se": {"least": -0.21, "greatest": 0.34}}}, "ground_state": {"method": "r²SCAN+rVV10", "program": "dft", "energy_above_hull_meV_per_atom": 39, "magnetic_order": "none"}, "run_times": {"this_property": ["The learned potential PET-OMat, first guess at the structure, which DFT may not use (18 atoms): 7 s on 4 vCPUs (AMD EPYC).", "The learned potential PET-OMat, screening and relaxations of candidate slabs, 3 runs (at most 112 atoms): from 64 s (1 face) to 9.2 min (13 faces) on 16 vCPUs, summing to 12 min.", "r²SCAN+rVV10 relaxation in a fixed cell, 4 runs (cell with vacuum): from 63 s (18 atoms, 32 k-points, 6 steps) to 2.9 min (90 atoms, 6 k-points, 9 steps) on 16 vCPUs, summing to 7.4 min.", "r²SCAN+rVV10 single point, 8 runs: from 45 s (18 atoms, 72 k-points, cell with vacuum) to 2.4 min (90 atoms, 15 k-points, cell with vacuum) on 16 vCPUs (AMD EPYC), summing to 13 min.", "Together these used 8.5 vCPU-hours.", "These runs were for 4 cuts of its faces together."]}}